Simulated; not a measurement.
{"formula": "C12H10ClNO2Ru", "space_group": "P-1", "property": "band gap", "method": {"name": "HSE06, without phonons or spin–orbit coupling, but for the values that name the coupling", "program": "dft", "known_error": ""}, "notes": ["If this gap lies between the filled and the empty d levels of Ru, excitations within that shell can absorb light far below it.", "Coordinates of k are in the reciprocal axes of the conventional cell."], "values": {"band_gap_eV": 3.49, "gap_type": "indirect", "valence_top_at": "zone-boundary point k = (0.5, 0.5, 0.5)", "conduction_bottom_at": "zone-boundary point k = (0, 0.5, 0)", "least_direct_gap_eV": 3.58, "least_direct_gap_at": "zone-boundary point k = (0, 0.5, 0)", "band_gap_with_spin_orbit_eV": 3.48}, "structure": {"cell": {"a": 6.258, "b": 8.568, "c": 10.73, "alpha": 75.02, "beta": 76.97, "gamma": 78.79}, "sites": [["N", "2i", 0.2239, 0.2552, 0.3631], ["H", "2i", 0.0595, 0.7738, 0.0225], ["H", "2i", 0.0188, 0.9704, 0.1556], ["H", "2i", 0.2181, 0.0076, 0.4377], ["H", "2i", 0.2116, 0.4184, 0.8924], ["H", "2i", 0.2788, 0.0105, 0.6545], ["H", "2i", 0.2807, 0.5314, 0.5207], ["H", "2i", 0.3148, 0.2803, 0.7007], ["H", "2i", 0.3613, 0.9176, 0.2411], ["H", "2i", 0.3639, 0.8779, 0.8424], ["H", "2i", 0.437, 0.6343, 0.0174], ["Ru", "2i", 0.1714, 0.267, 0.1765], ["C", "2i", 0.0978, 0.1945, 0.0106], ["C", "2i", 0.1402, 0.0525, 0.1116], ["C", "2i", 0.215, 0.543, 0.275], ["C", "2i", 0.236, 0.1205, 0.4594], ["C", "2i", 0.2403, 0.3989, 0.3866], ["C", "2i", 0.27, 0.1247, 0.5817], ["C", "2i", 0.2518, 0.305, 0.9618], ["C", "2i", 0.2724, 0.4121, 0.5067], ["C", "2i", 0.2893, 0.2723, 0.6061], ["C", "2i", 0.3371, 0.0228, 0.1617], ["C", "2i", 0.4504, 0.2758, 0.014], ["C", "2i", 0.4935, 0.1351, 0.1124], ["O", "2i", 0.1702, 0.5095, 0.1736], ["O", "2i", 0.2334, 0.6804, 0.2821], ["Cl", "2i", 0.2153, 0.692, 0.7226]], "relaxed_in": "r²SCAN+rVV10", "starting_structure": "a measured one from the Crystallography Open Database"}, "ground_state": {"method": "r²SCAN+rVV10", "program": "dft", "energy_above_hull_meV_per_atom": 227, "band_gap_eV": 2.48, "magnetic_order": "none"}, "notes_on_the_results": {"notes": ["The gap with spin–orbit coupling is HSE06's, less the 0.01 eV that the coupling takes from the gap in r²SCAN on this structure."]}, "run_times": {"this_property": ["HSE06 single point with band energies (54 atoms, 24 k-points, bands at 6 k-points): 63 s on 32 vCPUs (Intel Xeon).", "r²SCAN single point, 2 runs (54 atoms): 7 s (24 k-points) and 24 s (72 k-points) on 16 vCPUs.", "r²SCAN single point with band energies, 3 runs (54 atoms, 24 k-points): from 15 s (bands at 15 k-points) to 37 s (bands at 81 k-points) on 16 vCPUs (Intel Xeon), summing to 80 s.", "r²SCAN+SOC single point with band energies (54 atoms, 24 k-points, with a search for the band edges over many further k-points): 36 s on 16 vCPUs (Intel Xeon).", "Together these used 73 vCPU-minutes.", "Of these, the runs added for a study of the band edges with spin–orbit coupling (methods run: r²SCAN, r²SCAN+SOC) used 39 vCPU-minutes.", "A calculation may also rest on runs that weren't added for it."]}}